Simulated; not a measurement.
{"formula": "Sc2VNi9", "space_group": "P4/mmm", "property": "orbital make-up of the electronic states", "method": {"name": "r²SCAN, with Löwdin's projections of the states", "program": "our DFT code", "known_error": "In our tests on 61 crystals, our DFT code and VASP agreed within 0.05 eV on a centre and 1 point on a share nine times in ten, but another choice of orbitals often changes a share by 10 to 60% of itself, and typically moves a centre by 0.1 eV, or by 0.3 for an early metal's d and 0.7 for a metal's p."}, "notes": ["Our DFT code projects the states on free atoms' orbitals, made orthogonal by Löwdin's method, and our own script averages over energy, so counts and shares are approximate.", "A shell's centre is the mean energy of the middle 80% of its filled states, over all its element's atoms, and its marks are the means around their 10% and 90% points. Its count includes its share of the bonds, so a formally empty shell has one too.", "Energies are from the Fermi level, and states are counted down to −12 eV, or −17 for Sc 3d and V 3d. A shell may have gaps between its marks, so its centre is a mean and needn't be a level. Weight in a distant band can pull a mark far out, and the centre too.", "Densities of states are of both spins, and are converged to about 5%, except beside narrow peaks and in dips. Those at the Fermi level are averaged over about 0.1 eV, so beside a steep edge they take in its tail.", "The rest of the states lies in shells that aren't named, such as most elements' outer s, or in no orbital, as between the atoms. Most metals' empty p shells aren't projected on, so their neighbours' counts and shares take in part of that weight.", "The d shell of Sc is wide enough to take in part of the neighbours' states, so its weight in the filled states and at the Fermi level can be too high."], "caution": "The crystal's structure or ground state is in some doubt; see the notes after the results.", "values": {"filled_shells": {"Sc 3d": {"electrons_per_atom": 2.1, "centre_eV": -2.55, "lower_mark_eV": -4.3, "upper_mark_eV": -0.8}, "V 3d": {"electrons_per_atom": 3.9, "centre_eV": -2.78, "lower_mark_eV": -4.6, "upper_mark_eV": -0.8}, "Ni 3d": {"electrons_per_atom": 8.9, "centre_eV": -1.94, "lower_mark_eV": -3.6, "upper_mark_eV": -0.6}}, "states_at_the_fermi_level_per_eV_per_atom": 0.39, "mean_states_per_eV_per_atom_in_ranges_from_the_fermi_level": {"−1.5 to 0 eV": 1.88, "−0.3 to 0 eV": 0.99, "0 to 0.3 eV": 0.18, "0 to 1.5 eV": 0.67}, "shares_at_the_fermi_level_percent": {"Ni 3d": 83, "V 3d": 6, "Sc 3d": 3, "the rest": 9}, "states_at_the_fermi_level_per_eV_per_atom_of_its_element": {"Sc 3d": 0.064, "V 3d": 0.27, "Ni 3d": 0.43}}, "structure": {"cell": {"a": 3.615, "c": 10.862}, "sites": [["Sc", "2g", 0, 0, 0.3311], ["V", "1a", 0, 0, 0], ["Ni", "1c", 0.5, 0.5, 0], ["Ni", "2e", 0, 0.5, 0.5], ["Ni", "2h", 0.5, 0.5, 0.3257], ["Ni", "4i", 0, 0.5, 0.1521]], "relaxed_in": "r²SCAN", "starting_structure": "a calculated one from the Alexandria database"}, "ground_state": {"method": "r²SCAN", "program": "our DFT code", "energy_above_hull_meV_per_atom": 11, "magnetic_order": "ferromagnetic", "kind_of_order_is_decided_in_this_method": false}, "notes_on_the_results": {"notes": ["Within 1.5 eV of the Fermi level the density of states, per eV and atom and averaged over about 0.1 eV, is highest (2.99) at −1.20 eV. Within 1.5 eV of the Fermi level it is lowest (0.099) at +0.30 eV.", "The remaining notes are on the crystal's structure and ground state.", "The magnetic order is undecided, since the lowest states are too close to rank with confidence. DFT often gives a metal weak moments that the real one lacks, so this one's may not be real."]}, "run_times": {"this_property": ["Our DFT code, r²SCAN single point with density of states (12 atoms, 400 k-points, 1,944-point k-mesh for the density of states, spin-polarised): 2.0 min on 16 vCPUs (AMD EPYC)."]}}